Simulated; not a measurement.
{"formula": "SrNiF5", "space_group": "C2/c", "property": "effective masses", "method": {"name": "r²SCAN+U without spin–orbit coupling or phonons, as the bare bands' conductivity masses, averaged over each edge's carriers at 300 K", "program": "The DFT code and BoltzTraP2 26.3.1"}, "notes": ["A carrier's mass is the harmonic mean over directions.", "The distance to the next band is the least at one k-point, among the states within 0.1 eV of the edge.", "The moments are held in their order, which a real crystal may have lost at 300 K. Another order, even of nearly the same energy, can halve or double a heavy mass.", "Values are capped at 50 mₑ. A heavier mass is only rough, and the interpolation's noise can make it far too light.", "These masses can depend strongly on the U, and with the same U two codes differed by a quarter in one of our tests. Real carriers in such a crystal may hop as small polarons, which are left out.", "Coordinates of k are in the reciprocal axes of the conventional cell.", "The remaining notes are on the crystal's structure and ground state.", "In our tests on five chlorides and bromides, the gap in r²SCAN with a U was up to 1.5 eV too narrow. We have tested no fluoride, whose gap may be several eV too narrow.", "r²SCAN+U can choose the wrong magnetic order, or give one to a crystal that really has none."], "caution": "Some of these results are doubtful; see the notes after them.", "structure": {"cell": {"a": 9.234, "b": 6.414, "c": 7.973, "beta": 115.95}, "sites": [["Sr", "4e", 0, 0.4496, 0.25], ["Ni", "4a", 0, 0, 0], ["F", "4e", 0, 0.0619, 0.25], ["F", "8f", 0.0154, 0.2833, 0.977], ["F", "8f", 0.2134, 0.0221, 0.6105]], "relaxed_in": "r²SCAN+U (U = 2.4 eV on Ni)", "starting_structure": "a calculated one, made by putting other elements into a structure from the Materials Project or the Crystallography Open Database and relaxing it with the learned potential PET-OMat"}, "values": {"electron_mass_mₑ": 7.7, "electron_masses_by_direction_mₑ": {"along b": 2.8, "at 8° from a": "over 50", "at 8° from the normal to the ab plane": "over 50"}, "electron_density_of_states_mass_mₑ": 9.8, "effective_density_of_conduction_states_at_300_K_per_cm3": 7.7e+20, "conduction_bottom_at": "zone-boundary point k = (1, 0, 0)", "distance_to_the_next_conduction_band_of_its_spin_eV": 1.43, "hole_mass_mₑ": 2.6, "hole_masses_by_direction_mₑ": {"along c": 0.96, "along b": 8.4, "normal to the bc plane": "over 50"}, "hole_density_of_states_mass_mₑ": 7.8, "effective_density_of_valence_states_at_300_K_per_cm3": 5.5e+20, "valence_top_at": "zone-boundary point k = (0.5, 0.5, −0.5)", "distance_to_the_next_valence_band_of_its_spin_eV": 0.33}, "ground_state": {"method": "r²SCAN+U", "program": "dft", "energy_above_hull_meV_per_atom": 31, "magnetic_order": "antiferromagnetic"}, "notes_on_the_results": {"notes": ["Electrons, whose edge lies at the zone-boundary point k = (1, 0, 0): 2.76 mₑ along b, 59 at 8° from a and 79 at 8° from the normal to the ab plane, with a harmonic mean of 7.67. Their density-of-states mass, with all bands and valleys, is 9.84 mₑ. At the edge's own wavevector, the next band of its spin lies 1.49 eV higher. Among the states within 0.1 eV of the edge, that vertical distance falls to about 1.43 eV.", "Holes, whose edge lies at the zone-boundary point k = (0.5, 0.5, −0.5): 0.96 mₑ along c, 8.36 along b and 850 normal to the bc plane, with a harmonic mean of 2.57. Their density-of-states mass, with all bands and valleys, is 7.80 mₑ. At the edge's own wavevector, the next band of its spin lies 0.44 eV lower. Among the states within 0.1 eV of the edge, that vertical distance falls to about 0.33 eV.", "The gap of these bands, 1.81 eV, is well under HSE06's, 3.60, but HSE06 can overstate the gaps of such compounds, so either may be the nearer.", "The remaining notes are on the crystal's structure and ground state.", "The crystal lies 31 meV per atom above another structure of this formula, one built by analogy with a form of BaMnF₅, in space group P2_12_12_1."], "on_the_method": {"known_error": "We have no test on magnets or on bands as narrow as its electrons', whose masses depend strongly on the functional and the U, and whose real carriers often hop as small polarons."}}, "run_times": {"this_property": ["r²SCAN+U single point with band energies, 5 runs (14 atoms, 189 k-points, spin-polarised): from 31 s to 50 s (both of those: bands at 320 k-points) on 16 vCPUs (AMD EPYC), summing to 3.3 min.", "BoltzTraP2, band interpolation and Boltzmann transport (14 atoms, 8 bands, 658 irreducible k-points): 14 s on 4 vCPUs (AMD EPYC).", "Together these used 54 vCPU-minutes."]}}